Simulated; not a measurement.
{"formula": "RhPtZnAl", "space_group": "F-43m", "property": "Bader charges", "method": {"name": "r²SCAN, with Bader's analysis of the density", "program": "our DFT code", "known_error": "In our tests on over 100 crystals, our DFT code's and VASP's mean charges of an element differed by 0.01 e in the median, and by about 0.3 e at most, in perchlorates, where our DFT code's match a calculation with all the electrons."}, "notes": ["A Bader charge is not an oxidation state: in a salt it's usually smaller, and in an alloy it also counts how the atoms share the space.", "Our own script averages the atoms' charges, and gives any maximum of the density on a bond between two like atoms of a non-metal or metalloid to those atoms.", "Electrons between the atoms, as in an electride, count as an atom's unless the density has a maximum there.", "The values leave out spin–orbit coupling."], "values": {"mean_charges_e": {"Rh": -1.02, "Pt": -1.68, "Zn": 0.58, "Al": 2.12}, "mean_basin_volumes_Å3": {"Rh": 18.1, "Pt": 21.5, "Zn": 9.9, "Al": 5.1}}, "structure": {"cell": {"a": 6.022}, "sites": [["Rh", "4a", 0, 0, 0], ["Pt", "4b", 0.5, 0.5, 0.5], ["Zn", "4c", 0.25, 0.25, 0.25], ["Al", "4d", 0.75, 0.75, 0.75]], "relaxed_in": "r²SCAN", "starting_structure": "a calculated one from the Alexandria database"}, "ground_state": {"method": "r²SCAN", "program": "our DFT code", "energy_above_hull_meV_per_atom": 41, "magnetic_order": "none"}, "run_times": {"this_property": ["Our DFT code, r²SCAN single point with Bader charges (4 atoms, 16×16×16 k-mesh): 21 s on 4 vCPUs (Intel Xeon)."]}}